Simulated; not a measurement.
{"formula": "In4Se5S", "space_group": "C2/m", "property": "electronic permittivity and Born charges", "method": {"name": "HSE06 perturbation theory, with the ions held, on the structure from r²SCAN+rVV10", "program": "dft", "known_error": "In our tests of HSE06 on 19 crystals without moments, the electronic permittivity was typically 2% from the measured one, and at worst 35% too low."}, "notes": ["HSE06, or a U, can also open a gap in a crystal that is really a metal, and an insulator's response then doesn't apply to it.", "The structure's stability wasn't tested in HSE06."], "caution": "Some of these results are doubtful; see the notes after them.", "values": {"electronic_permittivity": null, "refractive_index": null, "principal_refractive_indices": null, "birefringence": null, "reflectance_below_the_gap": null, "electronic_polarisability_Å3_per_formula_unit": null, "electronic_permittivity_tensor": null, "born_charges_e": null}, "structure": {"cell": {"a": 16.922, "b": 3.912, "c": 7.914, "beta": 106.48}, "sites": [["In", "4i", 0.1716, 0, 0.6199], ["In", "4i", 0.4952, 0, 0.2397], ["Se", "2a", 0, 0, 0], ["Se", "4i", 0.3334, 0, 0.1505], ["Se", "4i", 0.3399, 0, 0.6305], ["S", "2c", 0, 0, 0.5]], "relaxed_in": "r²SCAN+rVV10", "starting_structure": "a calculated one from the Alexandria database"}, "ground_state": {"method": "r²SCAN+rVV10", "program": "dft", "energy_above_hull_meV_per_atom": 65, "magnetic_order": "none"}, "notes_on_the_results": {"notes": ["The numbers that follow are only as calculated, and are too unsure to count as results. The response to a field didn't converge with the k-points of our usual mesh, and no finer one was run.", "Electronic permittivity ε∞, with the ions held: 8.91 along b, and from 8.33 to 9.53 in the plane of a and c, with a mean of 8.92. Well below the gap and above the vibrations, the mean gives a refractive index of 2.987, and the birefringence is 0.200.", "Born charges in e, as means over directions: In1 +3.73 (principal values +2.75, +4.06 and +4.39), In2 +4.25 (principal values +3.51, +4.53 and +4.72), Se1 −3.26 (principal values −4.94, −4.47 and −0.36), Se2 −1.93 (principal values −2.38, −2.32 and −1.10), Se3 −2.70 (principal values −4.23, −2.17 and −1.70), S −3.45 (principal values −3.66, −3.61 and −3.08).", "The crystal has no gap in r²SCAN+rVV10, and a separate run found one of 0.30 eV in HSE06.", "Where the gap without exact exchange is narrow or closed, as it is here, HSE06's electronic permittivity can be far off.", "The remaining notes are on the crystal's structure and ground state.", "The ground state's bands, in r²SCAN+rVV10, touch or overlap only slightly, and that functional can close a real gap."]}, "run_times": {"this_property": ["HSE06 single point (10 atoms, 36 k-points): 19 s on 16 vCPUs (AMD EPYC).", "HSE06 DFPT permittivity and Born charges with their ground state (10 atoms, 36 k-points): 13 min on 32 vCPUs (AMD EPYC).", "Together these used 6.9 vCPU-hours."]}}